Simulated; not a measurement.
{"formula": "AgTaTeO6", "space_group": "P-31c", "property": "Bader charges", "method": {"name": "r²SCAN, with Bader's analysis of the density", "program": "our DFT code", "known_error": "In our tests on over 100 crystals, our DFT code's and VASP's mean charges of an element differed by 0.01 e in the median, and by about 0.3 e at most, in perchlorates, where our DFT code's match a calculation with all the electrons."}, "notes": ["A Bader charge is not an oxidation state: in a salt it's usually smaller, and in an alloy it also counts how the atoms share the space.", "Our own script averages the atoms' charges, and gives any maximum of the density on a bond between two like atoms of a non-metal or metalloid to those atoms.", "The values leave out spin–orbit coupling.", "The remaining notes are on the crystal's structure and ground state.", "r²SCAN puts Cu's and Ag's filled d levels too high, so such a compound's gap is typically 0.8 to 1.5 eV too narrow, and can close."], "structure": {"cell": {"a": 5.292, "c": 10.195}, "sites": [["Ag", "2b", 0, 0, 0], ["Ta", "2c", "1/3", "2/3", 0.25], ["Te", "2d", "2/3", "1/3", 0.25], ["O", "12i", 0.0089, 0.3876, 0.6446]], "relaxed_in": "r²SCAN", "starting_structure": "a calculated one from the Alexandria database"}, "values": {"mean_charges_e": {"Ag": 0.79, "Ta": 3.01, "Te": 3.41, "O": -1.2}, "mean_basin_volumes_Å3": {"Ag": 19.2, "Ta": 9.3, "Te": 8.7, "O": 14.4}}, "ground_state": {"method": "r²SCAN", "program": "our DFT code", "energy_above_hull_meV_per_atom": 36, "magnetic_order": "none"}, "run_times": {"this_property": ["Our DFT code, r²SCAN single point with Bader charges (18 atoms, 196 k-points): 33 s on 4 vCPUs (AMD EPYC)."]}}